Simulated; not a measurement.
{"formula": "Ba8As5Te", "space_group": "I-4", "property": "electric field gradients and quadrupole couplings", "method": {"name": "r²SCAN+rVV10", "program": "dft", "known_error": "In our tests on 74 crystals, 83 quadrupole couplings of various elements lay typically 10% from the measured ones, and within 25% four times in five, though small ones can be far off."}, "notes": ["The gradients are for atoms at rest. Vzz is the tensor's principal value of largest size. A coupling is the size of eQVzz/h, for the isotope's tabulated quadrupole moment Q (Stone, IAEA, INDC(NDS)-0833, 2021). A site's number counts its element's sites in the structure's order.", "Spin–orbit coupling is left out, which can move the gradients at and beside Te. In our tests it moved some heavy elements' by next to nothing, and Bi's in Bi₂Se₃ by over half."], "caution": "Some of these results are doubtful; see the notes after them.", "values": {"sites": {"Ba1": {"Vzz_1e21_V_per_m2": -4.65, "asymmetry": 0.34, "isotope": "137Ba", "quadrupole_coupling_size_MHz": 26.5, "highest_NQR_line_MHz": 13.5}, "Ba2": {"Vzz_1e21_V_per_m2": -6.71, "asymmetry": 0.59, "isotope": "137Ba", "quadrupole_coupling_size_MHz": 38.3, "highest_NQR_line_MHz": 20.2}, "As1": {"Vzz_1e21_V_per_m2": 5.35, "asymmetry": 0.0, "Vzz_axis": "along c", "isotope": "75As", "quadrupole_coupling_size_MHz": 40.2, "highest_NQR_line_MHz": 20.1}, "As2": {"Vzz_1e21_V_per_m2": 2.77, "asymmetry": 0.63, "Vzz_axis": "at 83° to its shortest bond (to Ba)", "isotope": "75As", "quadrupole_coupling_size_MHz": 20.9, "highest_NQR_line_MHz": 11.1}, "Te": {"Vzz_1e21_V_per_m2": 4.25, "asymmetry": 0.0}}}, "structure": {"cell": {"a": 10.023, "c": 9.965}, "sites": [["Ba", "8g", 0.0688, 0.3157, 0.9397], ["Ba", "8g", 0.0743, 0.1706, 0.3074], ["As", "2a", 0, 0, 0], ["As", "8g", 0.1281, 0.2479, 0.6233], ["Te", "2c", 0, 0.5, 0.25]], "relaxed_in": "r²SCAN+rVV10", "starting_structure": "a guess, made by putting other elements into another crystal's structure, and relaxing or resizing it with learned potentials"}, "ground_state": {"method": "r²SCAN+rVV10", "program": "dft", "energy_above_hull_meV_per_atom": 1, "magnetic_order": "none"}, "notes_on_the_results": {"notes": ["By Löwdin's projections, As1's p orbital along the axis of Vzz holds 1.29 electrons, and the two across it 1.33 each on average; As2's p orbital along the axis of Vzz holds 1.32 electrons, and the two across it 1.32 each on average. These counts move charge from anions to cations, so they compare only between sites with like neighbours, and to about 0.03 electron. In our tests an imbalance of under 0.2 electron followed the gradient poorly.", "At Ba1, Ba2 and Te, a coarser mesh of k-points may change the gradient by up to a quarter, or by 0.04 × 10²¹ V/m² where it is small.", "The remaining notes are on the crystal's structure and ground state.", "The ground state's Fermi level lies about 0.2 eV below a gap of about 1.4 eV, with 1 hole between them for every 14 atoms."]}, "run_times": {"this_property": ["r²SCAN+rVV10 single point with electric field gradients, 2 runs (14 atoms): 34 s (192 k-points) and 48 s (500 k-points) on 16 vCPUs (AMD EPYC).", "r²SCAN+rVV10 single point (14 atoms, 192 k-points, spin-polarised): 2.9 min on 16 vCPUs (AMD EPYC).", "Together these used 68 vCPU-minutes."]}}